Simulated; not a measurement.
{"fragment": "cyclo[CH(SiI3)CHCHCHCH]", "formula": "SiC5H5I3", "face": "tetragonal MoSi₂(110)", "about": "Part of a network of reactions for the thermal atomic layer deposition of MoSi2 on itself. The slab was cut from the crystal at rev-vdW-DF2's lattice (a = 3.215, c = 7.867 Å), and is 6.8 Å thick, with its lowest 50% of atoms held and Mo and Si outermost. In rev-vdW-DF2 its surface energy is 8% above that of the lowest face that was tried, (112), at chemical potentials midway between those of the film's equilibria with its two neighbouring solids. In rev-vdW-DF2's tests of this slab with Cl, CO and an adatom, a finer k-mesh than the energies' moved an energy of adsorption by up to 0.005 eV (0.2%), a wider cell (where the site was the same) by 0.007 eV (0.3%), and more held layers by 0.04 eV (2.1%), where the percentages are of those energies' mean size. The film is taken to be this form of the crystal, though it may grow in another, or be amorphous.", "method": "Plane-wave PAW DFT. rev-vdW-DF2 made the structures and vibrations, from starts that learned potentials proposed, and r²SCAN+rVV10, optB88-vdW and RPBE are single points on those structures. optB88-vdW is close kin to rev-vdW-DF2, so their agreement shows little, and RPBE has no dispersion, so it binds large fragments too weakly. A star marks what is adsorbed. Each fragment is alone in its cell on a clean face, where a film that grows is crowded and rough. Energies are electronic, with no zero-point energy unless they say so. The slab is Mo28Si56, with its lowest 42 atoms held, in a cell of 1.25 nm² by 27.5 Å, with a dipole correction. Its k-mesh is 2×2 shifted for structures and 3×3 for energies, which are extrapolated from a Gaussian smearing of 0.2 eV. Each energy had a search for lower electronic states. rev-vdW-DF2's also tested for a magnet, and the other methods have spin only where it found one. Free molecules and solids were relaxed in rev-vdW-DF2 too, in cells and meshes of their own, and each method has one cutoff for them and the slab. Atoms count as bonded within 1.22 times the sum of their covalent radii plus 0.1 Å, and hollows of different stacking aren't told apart. Wavenumbers are with the slab held still, so by the reduced mass the stretch of a bond to one of its atoms is too low, by up to about half where that atom is much the lighter.", "search": "The learned potential PET-MAD relaxed 112 starts, which were made by bringing the free molecule down onto the face, and as that could put its centre on the slab, 72 more that were docked. It then tried 96 changes to the lowest. Another learned potential relaxed 144 more starts. DFT relaxed 3 of the proposed structures.", "known_errors": ["Against 9 binding energies of H, O and small molecules on Ru, Rh and Ir, derived from measurements, the mean absolute error was 0.33 eV (29% of the mean size) in rev-vdW-DF2, 0.49 (43%) in r²SCAN+rVV10, 0.33 (29%) in optB88-vdW and 0.29 (25%) in RPBE. In rev-vdW-DF2, all of them were too strong. RPBE's error is mostly that of NH₃ and two alkanes, which it binds too weakly or not at all. In rev-vdW-DF2, 7 differences between them of over 0.2 eV (0.61 on average) were 25% off, and 100% had the right sign. So rev-vdW-DF2 missed our pass mark (0.2 eV and 25%, with differences under 50% off and 85% right in sign). Trends between faces are barely tested. No measured case had a halogen, a precursor or a large ligand, or was on Mo or a compound.", "A random 75 early fragments were searched again, about three times as hard and from another seed. In rev-vdW-DF2 that found a state over 0.1 eV lower (3% of a mean formation energy) in 6 of them, by at most 0.8 eV. The larger ones among them had had about 50 to 65 starts on PET-MAD, where later ones have 112."], "adsorption_energy_eV": {"reaction": "cyclo[CH(SiI3)CHCHCHCH](g) → cyclo[CH(SiI3)CHCHCHCH]*", "rev-vdW-DF2": -3.01, "r²SCAN+rVV10": -2.89, "optB88-vdW": -3.03, "RPBE": -1.17, "range": "1.86 eV, 74% of their mean size (0.14 eV without RPBE)", "signs": "agree"}, "formation_energy_eV": {"reaction": "3 HI(g) + SiH4(g) + 5 CH4(g) → cyclo[CH(SiI3)CHCHCHCH]* + 11 H2(g)", "rev-vdW-DF2": 0.8, "r²SCAN+rVV10": 1.6, "optB88-vdW": 0.68, "RPBE": 3.7, "range": "3.02 eV, 178% of their mean size (0.92 eV without RPBE)", "signs": "agree"}, "desorption": {"about": "Whole, by detailed balance with an ideal gas, assuming that every collision sticks with no barrier, on 15 sites a nm². It may react sooner. The adsorbate's atoms vibrate harmonically on a rigid slab, with imaginary modes and those under 50 cm⁻¹ raised to that, which understates the entropy of what is loosely bound.", "°C": [200, 300, 400], "rev-vdW-DF2_zero_point_change_on_adsorbing_eV": -0.0, "free_energy_of_adsorption_at_10_Pa_eV": {"rev-vdW-DF2": [-1.55, -1.26, -0.97], "r²SCAN+rVV10": [-1.44, -1.14, -0.85], "optB88-vdW": [-1.57, -1.28, -0.99], "RPBE": [0.29, 0.58, 0.87]}, "log10_rate_constant_per_s": {"rev-vdW-DF2": [-12.9, -7.5, -3.7], "r²SCAN+rVV10": [-11.7, -6.5, -2.9], "optB88-vdW": [-13.2, -7.7, -3.9], "RPBE": [6.6, 8.6, 10.0], "range": [19.8, 16.3, 13.9], "range_without_RPBE": [1.5, 1.2, 1.0]}}, "in_rev-vdW-DF2": {"bonded": "I to 1 Mo (×3); Si to 1 Si", "bonds_to_the_slab_Å": {"I1–Mo(s)": [2.86], "Si2–Si(s)": [2.58], "I3–Mo(s)": [2.83], "I4–Mo(s)": [2.82]}, "own_bonds_Å": {"I1–Si2": 2.73, "Si2–I3": 2.78, "Si2–I4": 2.71, "Si2–C5": 1.98, "C5–C7": 1.49, "C7–C9": 1.36, "C9–C11": 1.45, "C5–C13": 1.49, "C11–C13": 1.36}, "bader_charge_e": -0.58, "bader_charges_e": {"I1": -0.38, "Si2": 1.09, "I3": -0.38, "I4": -0.34, "C5": -0.57, "C7": -0.06, "C9": -0.04, "C11": -0.04, "C13": -0.06}, "work_function_eV": {"clean": 4.45, "with_it": 4.47}, "d_band_centre_of_the_bonded_atoms_when_clean_eV": -0.11, "largest_move_of_a_slab_atom_Å": 0.35, "wavenumbers_cm-1": "23 28 33 41 47 71 75 90 95 100 115 120 131 170 182 236 265 405 551 647 693 739 805 815 896 912 922 954 982 1019 1081 1105 1185 1275 1370 1448 1546 2961 3107 3120 3138 3143", "structure_Å": "I1 0.00 0.00 2.81; Si2 -2.66 0.59 2.92; I3 -4.31 -1.64 2.76; I4 -3.40 3.20 2.75; C5 -2.71 0.51 4.90; H6 -2.37 -0.53 5.07; C7 -1.86 1.56 5.50; H8 -0.78 1.64 5.36; C9 -2.65 2.42 6.20; H10 -2.32 3.32 6.72; C11 -4.02 1.96 6.13; H12 -4.87 2.46 6.59; C13 -4.08 0.82 5.39; H14 -4.96 0.23 5.16; Mo(s) -0.07 0.05 -0.04; Si(s) -2.72 0.56 0.34; Mo(s) -4.41 -1.46 -0.06; Mo(s) -3.53 3.07 -0.06"}, "doubts": ["Some of these results are doubtful; see the notes after them."], "notes_on_the_results": {"doubts": ["In DFT 1 of its 3 starts didn't stay whole, and the lowest of those became cyclo[CH(SiI2)CHCHCHCH]* + I*, so this minimum may be a high and short-lived one, whose energy is no guide to how strongly the face binds it."]}, "run_times": ["a search for a fragment's poses with the learned potential PET-MAD (98 atoms): 1,187 s on 16 vCPUs (AMD EPYC).", "relaxations with a learned potential, and not DFT (98 atoms): 36 s on one shared H100.", "rev-vdW-DF2 relaxation of a slab, 4 runs (84 to 98 atoms): 23 to 297 s each on 16 vCPUs (AMD EPYC, Intel Xeon).", "rev-vdW-DF2 single point on a slab, with a search for lower electronic states, 3 runs (84 to 98 atoms): 55 to 486 s each on 16 vCPUs (AMD EPYC, Intel Xeon).", "r²SCAN+rVV10 single point on a slab, with a search for lower electronic states, 2 runs (84 to 98 atoms): 185 to 207 s each on 16 vCPUs (AMD EPYC, Intel Xeon).", "optB88-vdW single point on a slab, with a search for lower electronic states, 2 runs (84 to 98 atoms): 57 to 139 s each on 16 vCPUs (Intel Xeon).", "RPBE single point on a slab, with a search for lower electronic states, 2 runs (84 to 98 atoms): 76 to 106 s each on 16 vCPUs (Intel Xeon).", "rev-vdW-DF2 force constants of an adsorbate by finite differences in the DFT code, 3 runs (98 atoms): 460 to 1,599 s each on 16 vCPUs (AMD EPYC, Intel Xeon)."]}